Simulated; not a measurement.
{"formula": "ZrRhPd", "space_group": "Cm", "property": "orbital make-up of the electronic states", "method": {"name": "r²SCAN, with Löwdin's projections of the states", "program": "our DFT code", "known_error": "In our tests on 61 crystals, our DFT code and VASP agreed within 0.05 eV on a centre and 1 point on a share nine times in ten, but another choice of orbitals often changes a share by 10 to 60% of itself, and typically moves a centre by 0.1 eV, or by 0.3 for an early metal's d and 0.7 for a metal's p."}, "notes": ["Our DFT code projects the states on free atoms' orbitals, made orthogonal by Löwdin's method, and our own script averages over energy, so counts and shares are approximate.", "A shell's centre is the mean energy of the middle 80% of its filled states, over all its element's atoms, and its marks are the means around their 10% and 90% points. Its count includes its share of the bonds, so a formally empty shell has one too.", "Energies are from the Fermi level, and states are counted down to −12 eV, or −17 for Zr 4d. A shell may have gaps between its marks, so its centre is a mean and needn't be a level. Weight in a distant band can pull a mark far out, and the centre too.", "Densities of states are of both spins, and are converged to about 5%, except beside narrow peaks and in dips. Those at the Fermi level are averaged over about 0.1 eV, so beside a steep edge they take in its tail.", "The rest of the states lies in shells that aren't named, such as most elements' outer s, or in no orbital, as between the atoms. Most metals' empty p shells aren't projected on, so their neighbours' counts and shares take in part of that weight."], "structure": {"cell": {"a": 8.653, "b": 4.153, "c": 5.602, "beta": 101.03}, "sites": [["Zr", "2a", 0, 0, 0], ["Zr", "2a", 0.2888, 0, 0.6046], ["Rh", "2a", 0.3186, 0, 0.1015], ["Rh", "2a", 0.6416, 0, 0.7972], ["Pd", "2a", 0.6446, 0, 0.2984], ["Pd", "2a", 0.9678, 0, 0.4826]], "relaxed_in": "r²SCAN", "starting_structure": "a calculated one from the Alexandria database"}, "values": {"filled_shells": {"Zr 4d": {"electrons_per_atom": 2.8, "centre_eV": -2.95, "lower_mark_eV": -4.9, "upper_mark_eV": -0.6}, "Rh 4d": {"electrons_per_atom": 8.3, "centre_eV": -2.57, "lower_mark_eV": -4.4, "upper_mark_eV": -1.0}, "Pd 4d": {"electrons_per_atom": 9.2, "centre_eV": -3.49, "lower_mark_eV": -4.9, "upper_mark_eV": -1.6}}, "states_at_the_fermi_level_per_eV_per_atom": 0.42, "mean_states_per_eV_per_atom_in_ranges_from_the_fermi_level": {"−1.5 to 0 eV": 0.8, "−0.3 to 0 eV": 0.53, "0 to 0.3 eV": 0.33, "0 to 1.5 eV": 0.58}, "shares_at_the_fermi_level_percent": {"Zr 4d": 41, "Rh 4d": 23, "Pd 4d": 12, "the rest": 24}, "states_at_the_fermi_level_per_eV_per_atom_of_its_element": {"Zr 4d": 0.52, "Rh 4d": 0.29, "Pd 4d": 0.15}}, "ground_state": {"method": "r²SCAN", "program": "our DFT code", "energy_above_hull_meV_per_atom": 51, "magnetic_order": "none"}, "notes_on_the_results": {"notes": ["Within 1.5 eV of the Fermi level the density of states, per eV and atom and averaged over about 0.1 eV, is highest (1.56) at the lower end of that range. Within 1.5 eV of the Fermi level it is lowest (0.29) at +0.30 eV."]}, "run_times": {"this_property": ["Our DFT code, r²SCAN single point with density of states (6 atoms, 700 k-points, 3,888-point k-mesh for the density of states): 40 s on 16 vCPUs (AMD EPYC)."]}}